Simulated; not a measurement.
{"formula": "LiAg2BrCl2", "space_group": "Cmc2_1", "property": "effective masses", "method": {"name": "r²SCAN+rVV10 without spin–orbit coupling or phonons, as the bare bands' conductivity masses, averaged over each edge's carriers at 300 K", "program": "The DFT code and BoltzTraP2 26.3.1", "known_error": "In our tests against HSE06 with spin–orbit coupling, r²SCAN's mean masses were 8% off for the electrons of 12 semiconductors and 13% off for the holes of nine, which were mostly too light."}, "notes": ["A carrier's mass is the harmonic mean over directions.", "The distance to the next band is the least at one k-point, among the states within 0.1 eV of the edge.", "Coordinates of k are in the reciprocal axes of the conventional cell.", "The remaining notes are on the crystal's structure and ground state.", "r²SCAN+rVV10 puts Cu's and Ag's filled d levels too high, so such a compound's gap is typically 1 to 2 eV too narrow, and can close."], "caution": "The crystal's structure or ground state is in some doubt; see the notes after the results.", "values": {"electron_mass_mₑ": 0.42, "electron_masses_by_direction_mₑ": {"along c": 0.34, "along b": 0.42, "along a": 0.53}, "electron_density_of_states_mass_mₑ": 0.42, "effective_density_of_conduction_states_at_300_K_per_cm3": 6.7e+18, "conduction_bottom_at": "Γ", "distance_to_the_next_conduction_band_eV": 2.36, "hole_mass_mₑ": 2.8, "hole_masses_by_direction_mₑ": {"along c": 1.8, "along a": 2.9, "along b": 6.7}, "hole_density_of_states_mass_mₑ": 4.2, "effective_density_of_valence_states_at_300_K_per_cm3": 2.2e+20, "valence_top_at": "near k = (0, 0.43, 0)", "distance_to_the_next_valence_band_eV": 0.01}, "structure": {"cell": {"a": 11.269, "b": 7.212, "c": 7.004}, "sites": [["Li", "4a", 0, 0.2091, 0], ["Ag", "8b", 0.1361, 0.3023, 0.4356], ["Br", "4a", 0, 0.101, 0.6646], ["Cl", "8b", 0.169, 0.3651, 0.085]], "relaxed_in": "r²SCAN+rVV10", "starting_structure": "a calculated one from the Alexandria database"}, "ground_state": {"method": "r²SCAN+rVV10", "program": "dft", "energy_above_hull_meV_per_atom": 82, "magnetic_order": "none"}, "notes_on_the_results": {"notes": ["The remaining notes are on the crystal's structure and ground state.", "The crystal's relaxation moved far from the starting structure."]}, "run_times": {"this_property": ["r²SCAN+rVV10 single point with band energies, 6 runs (12 atoms, 36 k-points): from 12 s (bands at 39 k-points) to 67 s (bands at 320 k-points) on 16 vCPUs (Intel Xeon), summing to 3.1 min.", "r²SCAN+rVV10 single point with band energies (12 atoms, 36 k-points, bands at 1 k-point): 13 s on 4 vCPUs (Intel Xeon).", "BoltzTraP2, band interpolation and Boltzmann transport (12 atoms, 5 bands, 532 irreducible k-points): 17 s on 4 vCPUs (AMD EPYC).", "Together these used 52 vCPU-minutes."]}}